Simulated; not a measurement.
{"formula": "AgCuHgGeS4", "space_group": "I-4", "property": "self-trapping of a carrier as a small polaron", "of": {"carrier": "electron"}, "method": {"name": "r²SCAN supercell at one k-point, searched from several distortions in PBEsol, with the carrier's self-interaction avoided by taking its energy from an orbital of the distorted, neutral cell and its forces from a run with a twentieth of it", "program": "VASP 6.6.1, with our DFT code for the permittivities", "known_error": "In 34 cases in oxides and halides, of which only three were free holes, it agreed with measurement on whether a carrier traps itself."}, "notes": ["A starting distortion around a single atom was calculated for Hg and Ge, and for no other element.", "Only a few of the crystal's bonds and sites were distorted, so a trap elsewhere isn't ruled out.", "The values leave out spin–orbit coupling.", "The remaining notes are on the crystal's structure and ground state.", "r²SCAN puts Cu's and Ag's filled d levels too high, so such a compound's gap is typically 0.6 to 1.1 eV too narrow, and can close."], "values": {"trapping_energy_eV": 0.0}, "structure": {"cell": {"a": 5.632, "c": 10.804}, "sites": [["Ag", "2a", 0, 0, 0], ["Cu", "2b", 0, 0, 0.5], ["Hg", "2c", 0, 0.5, 0.25], ["Ge", "2d", 0, 0.5, 0.75], ["S", "8g", 0.2051, 0.2579, 0.6237]], "relaxed_in": "r²SCAN", "starting_structure": "a calculated one from the Open Quantum Materials Database"}, "ground_state": {"method": "r²SCAN", "program": "our DFT code", "energy_above_hull_meV_per_atom": 6, "magnetic_order": "none"}, "notes_on_the_results": {"notes": ["The supercell has 48 atoms, and its images lie 10.4 Å apart. In that cell, at one mean-value k-point, away from Γ, VASP relaxed two starting distortions with PBEsol, in which none bound the electron, and then the likeliest of them with r²SCAN. In r²SCAN, at that k-point, the undistorted cell's lowest empty orbital is 51% on Hg, 36% on S and 11% on Ge, counting only what lies within spheres about the atoms, which would miss much of it if it is s-like.", "No self-trapped electron was found. From the likeliest starting structure it spread too far to count as localised in both functionals, even when the forces that it exerts on the atoms were artificially increased. So the trapping energy is given as 0. A large polaron, wider than the cell, isn't ruled out."]}, "run_times": {"this_property": ["Our DFT code, r²SCAN single point (8 atoms, 4×4×4 k-mesh): 8 s on 4 vCPUs (Intel Xeon Platinum 8488C).", "Our DFT code, r²SCAN DFPT permittivity and Born charges with their ground state (8 atoms, 4×4×4 k-mesh): 6.6 min on 4 vCPUs (AMD EPYC).", "Our DFT code, r²SCAN DFPT Γ-point phonons with their ground state (8 atoms, 4×4×4 k-mesh): 6.0 min on 16 vCPUs (AMD EPYC).", "pydefect, finite-size charge corrections: 2 s on 4 vCPUs (AMD EPYC)."]}}